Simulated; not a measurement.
{"formula": "SrCaPdSi3", "space_group": "Fmmm", "property": "plasma frequency and Fermi velocity", "method": {"name": "r²SCAN", "program": "The DFT code and BoltzTraP2 26.3.1", "known_error": "In our tests on 28 metals, its plasma frequencies missed the measured ones by 13% in the median and were mostly too high, most of all in the magnets Fe and FeSn, at 1.7 and 2.6 times the measured."}, "notes": ["BoltzTraP2 interpolated the bands from 381 irreducible k-points. The sums over the Fermi surface are at 300 K, without spin–orbit coupling. The plasma frequency is Drude's, unscreened. All electrons are taken to have one mean free path λ, which isn't calculated. Correlations that make electrons heavier are left out."], "structure": {"cell": {"a": 8.276, "b": 8.977, "c": 14.245}, "sites": [["Sr", "8h", 0, 0.2465, 0], ["Ca", "8f", 0.25, 0.25, 0.25], ["Pd", "8i", 0, 0, 0.1681], ["Si", "8i", 0, 0, 0.3334], ["Si", "16n", 0.2479, 0, 0.4152]], "relaxed_in": "r²SCAN", "starting_structure": "a calculated one from the Open Quantum Materials Database"}, "values": {"plasma_frequency_eV": 3.22, "rms_fermi_velocity_1e5_m_per_s": 5.16, "resistivity_times_mean_free_path_1e-16_ohm_m2": 25.6, "lowest_plasma_frequency_eV": 1.92, "highest_plasma_frequency_eV": 3.96, "resistivity_times_mean_free_path_along_best_axis_1e-16_ohm_m2": 17.1, "resistivity_times_mean_free_path_along_worst_axis_1e-16_ohm_m2": 60.0}, "ground_state": {"method": "r²SCAN", "program": "dft", "energy_above_hull_meV_per_atom": 14, "magnetic_order": "none"}, "notes_on_the_results": {"notes": ["The plasma frequency is 3.96 eV along c, 3.42 along a and 1.92 along b, with a root mean square of 3.22. On their own k-mesh, these sums have 0.33 states per eV and atom at the Fermi level.", "The resistivity times λ is 17.1 × 10⁻¹⁶ Ω m² along c, 23.7 along a and 60.0 along b, with a harmonic mean of 25.6."]}, "run_times": {"this_property": ["r²SCAN single point with band energies, 5 runs (12 atoms, 192 k-points): from 12 s (bands at 62 k-points) to 41 s (bands at 320 k-points) on 16 vCPUs (AMD EPYC), summing to 2.0 min.", "BoltzTraP2, band interpolation and Boltzmann transport, 3 runs (12 atoms, 6 bands): from 3 s (62 irreducible k-points) to 4 s (381 irreducible k-points) on 4 vCPUs (Intel Xeon), summing to 10 s.", "Together these used 32 vCPU-minutes."]}}